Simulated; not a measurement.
{"formula": "SbSeI", "space_group": "Pnma", "property": "the electronic and static permittivities, Born charges and optical vibrations at Γ", "method": {"name": "the dielectric response, starting from the crystal as relaxed in PBEsol", "program": "our DFT code", "run_in": "PBEsol", "as_run": ["Our DFT code calculated the response to a field and the vibrations at Γ by perturbation theory in PBEsol, for the relaxed crystal. The k-mesh may be coarse for the vibrations. It wasn't refined further, since a small error in their forces would change the static permittivity by under 4%."], "by_quantity": ["birefringence: PBEsol, of the electrons alone, at long wavelengths; in size", "refractive index: PBEsol, of the electrons alone, at long wavelengths"], "in_general": "Perturbation theory gives the electronic permittivity and, except in most magnets, the Born charges. Where it can't take the ground state's functional, another stands in. Harmonic vibrations give the ions' part. Against measurements, r²SCAN's electronic permittivity was typically 5% off (HSE06's 2%), at worst 31% high or 66% low, and the top frequency 3%. Across 120 crystals, r²SCAN's static permittivity was typically 4% off below 20, and 21% above. Our DFT code gives the electrons' response and force constants. A repeat uses VASP. Our own scripts take slopes where runs give only forces or Berry phases, impose symmetry and sum rules, find the modes, and apply Gonze and Lee's formulas.", "caveats": ["In our tests r²SCAN's ε∞ was 7% above measurement in GaAs, but 29% in Cu₂O, whose band edge has d states."]}, "caution": "Some of these results are doubtful; see the notes after them.", "values": {"electronic_permittivity": 12.0, "static_permittivity": 42.2, "refractive_index": 3.463, "birefringence": 0.819, "lowest_optical_vibration_at_Γ_in_cm⁻¹": 26, "highest_vibration_at_Γ_without_the_longitudinal_shift_in_cm⁻¹": 207, "highest_vibration_at_Γ_with_the_longitudinal_shift_in_cm⁻¹": 211}, "structure": {"cell": {"a": 8.619, "b": 4.092, "c": 10.489}, "sites": [["Sb", "4c", 0.1191, 0.25, 0.1295], ["Se", "4c", 0.3306, 0.25, 0.4539], ["I", "4c", 0.0224, 0.25, 0.676]], "relaxed_in": "PBEsol", "starting_structure": "a measured one from the Crystallography Open Database"}, "notes_on_the_results": {"notes": ["Our DFT code calculated the response to a field and the vibrations at Γ by perturbation theory in PBEsol, for the relaxed crystal. The k-mesh may be coarse for the vibrations. It wasn't refined further, since a small error in their forces would change the static permittivity by under 4%.", "Electronic permittivity ε∞, with the ions held: 9.38 along a, 15.06 along b and 11.55 along c, with a mean of 12.00. Well below the gap and above the vibrations, the mean gives a refractive index of 3.463, and the birefringence is 0.819. In PBEsol, whose gaps are usually too narrow, the least direct gap is only 1.32 eV, so the index and the figures that follow from it may be too large. In our tests r²SCAN's ε∞ was 7% above measurement in GaAs, but 29% in Cu₂O, whose band edge has d states.", "Born charges in e, as means over directions: Sb +4.16 (principal values +2.07, +3.85 and +6.57), Se −1.79 (principal values −3.29, −1.55 and −0.53), I −2.37 (principal values −3.28, −3.01 and −0.82).", "Static permittivity, with the ions free and the cell held: 12.9 along a, 89.1 along b and 24.5 along c, with a mean of 42.2. Of the 30.2 that the ions add to the mean, 22.5 comes from the vibration at 54 cm⁻¹ (kinetic energy 51% I and 49% Sb). The lowest vibration that adds 0.1 or more is at 30 cm⁻¹ (48% I, 31% Sb and 21% Se), and adds 0.22. The polar vibrations' mean frequency, weighted by what each adds and taken over inverse squares, is 57 cm⁻¹.", "Optical vibrations at Γ, without the longitudinal shift, run from 26 to 207 cm⁻¹, and number 33. The lowest one's kinetic energy is 55% Sb, 23% I and 22% Se, and the highest one's 60% Se and 39% Sb. With the field that a long polar wave brings, the highest frequency in any direction is 211 cm⁻¹."], "on_the_method": {"caveats": ["In PBEsol, whose gaps are usually too narrow, the least direct gap is only 1.32 eV, so the index and the figures that follow from it may be too large."]}}, "run_times": {"this_calculation": ["Our DFT code, PBEsol DFPT Γ-point phonons, permittivity and Born charges with their ground state (12 atoms, 72 k-points, 200-point k-mesh for the density and further k-points of its own for the field's response): 70 s on 16 vCPUs (AMD EPYC)."]}}